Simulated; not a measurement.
{"material": "Pm-3n Mo₃Si(111) on P6₃/mmc Mg(0001)", "family": "joints between two conductors", "design": {"substrate": "Mg", "film": "Mo3Si", "fit": 1}, "method": "One abrupt interface between two stoichiometric slabs in vacuum, at 0 K, with the film strained to the substrate. Indices are on the axes of each space group's standard setting. Each crystal was relaxed beforehand in r²SCAN+rVV10 in VASP. The learned potential PET-MAD ranked its faces and endings, and with D3 chose the arrangement, and but for magnetic metals and some other magnets set the film's thinning and inner displacements and each slab's far face, which DFT holds as they are. r²SCAN+rVV10 in our DFT code (PAW, 480 eV, dipole correction) relaxed up to 6 Å on each side of the interface, and the same atoms of each slab alone, for up to three pairs of endings. The values are those of the pair with the highest work of separation less the cost of its two cuts, which is the potential's less what the bare slabs gain in DFT.", "check_against_measurements": {"summary": "The works were compared with published values for 30 pairs. The 6 pairs of solid elements, whose values rest on estimated surface energies, were 0.27 J/m² off (root mean square), but the 24 of a metal on a carbide, nitride or boride, mostly measured as liquid drops and then raised by 28% (the median by which the solid metals' calculated surface energies exceed their liquids' measured surface tensions), were 1.3 J/m² too high on average, and their differences hardly beat predicting none (1.15 against 1.26 J/m²). The work functions of 41 faces, nearly all of elements, were 0.31 eV off, and 0.11 eV too low on average. Works between other compounds, and the distance, are unchecked. About a fifth of the library was added after this comparison: most of its magnets, ordered alloys and semimetals, every crystal of over 24 atoms, and those with Pr, Nd or a noble gas.", "properties": {"work of separation": {"bar": "missed, with an error in a change of 1.18 J/m², against a bar of 0.45 and 1.44 for predicting no change", "least_change_taken_as_resolved": "1.45 J/m²"}, "contact potential": {"bar": "missed, with an error in a change of 0.41 eV, against a bar of 0.30 and 0.82 for predicting no change", "least_change_taken_as_resolved": "0.45 eV"}}}, "warnings": ["Nothing tests how far the two crystals would react in time, or whether this interface could be grown. Other faces, endings or oxygen contents can give very different values."], "substrate": {"formula": "Mg", "space_group": "P6_3/mmc", "lattice_lengths_A": [3.142, 3.142, 5.236], "face": "(0001)", "cells_in_the_ending": 1, "outer_planes_before_relaxing": "Mg, Mg at 2.6 Å", "bare_work_function_eV": 3.87}, "film": {"formula": "Mo3Si", "space_group": "Pm-3n", "lattice_lengths_A": [4.884, 4.884, 4.884], "face": "(111)", "cells_in_the_ending": 1, "outer_planes_before_relaxing": "Mo₃, Si at 0.7 Å, Mo₃ at 1.4 Å, Si at 2.1 Å", "on_the_relaxed_bare_face": "each element's outermost atom lies at a depth of 0.0 Å for Mo and 0.6 Å for Si", "note": "The lattice lengths are the unstrained crystal's, and the bare levels the strained film's.", "bare_work_function_eV": 4.08}, "fit": "4 cells of Mo₃Si(111) on 19 of Mg(0001), with [1-10] along [7-810], in 162.4 Å² and 239 atoms; the film is strained by −0.9% and −0.9% in the plane and +0.7% along its normal", "values": {"work_of_separation_J_per_m2": 2.6, "shortest_distance_across_A": 2.72, "contact_potential_eV": 0.21}, "standard_errors": {}, "definitions": {"work_of_separation_J_per_m2": "The energy to part the interface into two relaxed slabs, with the film still strained.", "shortest_distance_across_A": "The shortest distance between an atom of the substrate and one of the film.", "contact_potential_eV": "The film's work function less the substrate's, on the bare faces that join."}, "search": ["the learned potential PET-MAD, with D3's dispersion, relaxed 64 placings of 2 pairs of endings, and has a work of separation of 2.64 J/m² for this one", "Mg ends, before relaxing and in one cell of its face, in Mg, Mg at 2.6 Å", "Mo₃Si ends, before relaxing and in one cell of its face, in Mo₃, Si at 0.7 Å, Mo₃ at 1.4 Å, Si at 2.1 Å"], "other_endings": ["in the same DFT with Mo₃Si ending in Si, Mo₃ at 0.7 Å, Si at 1.4 Å, Mo₃ at 2.1 Å, which ranks 0.31 J/m² behind: contact potential +0.58 eV and work of separation 2.30 J/m², with a bare work function of 4.45 eV for Mo₃Si and Si–Mg nearest across (its joined cell's furthest atom, of Mg, moved 0.99 Å)"], "bonding": "shortest distance across 2.72 Å (Mo–Mg, the film's atom first); contacts within 1.17 times their covalent radii and 0.7 Å of both atoms' shortest: Mo–Mg 36.9 per nm² at 2.72–3.42 Å, Si–Mg 0.6 per nm² at 2.87 Å", "structure": {"cell_A": [[-1.571, -13.604, 0.0], [10.996, -8.163, 0.0], [0.0, 0.0, 38.4]], "symbols": "Mg Mg Mg Mg Mg Mg Mg Mg Mg Mg Mg Mg Mg Mg Mg Mg Mg Mg Mg Mg Mg Mg Mg Mg Mg Mg Mg Mg Mg Mg Mg Mg Mg Mg Mg Mg Mg Mg Mg Mg Mg Mg Mg Mg Mg Mg Mg Mg Mg Mg Mg Mg Mg Mg Mg Mg Mg Mg Mg Mg Mg Mg Mg Mg Mg Mg Mg Mg Mg Mg Mg Mg Mg Mg Mg Mg Mg Mg Mg Mg Mg Mg Mg Mg Mg Mg Mg Mg Mg Mg Mg Mg Mg Mg Mg Si Mo Mo Mo Si Mo Mo Mo Si Mo Mo Mo Si Mo Mo Mo Si Mo Mo Mo Si Mo Mo Mo Si Mo Mo Mo Si Mo Mo Mo Si Mo Mo Mo Si Mo Mo Mo Si Mo Mo Mo Si Mo Mo Mo Si Mo Mo Mo Si Mo Mo Mo Si Mo Mo Mo Si Mo Mo Mo Si Mo Mo Mo Si Mo Mo Mo Si Mo Mo Mo Si Mo Mo Mo Si Mo Mo Mo Si Mo Mo Mo Si Mo Mo Mo Si Mo Mo Mo Si Mo Mo Mo Si Mo Mo Mo Si Mo Mo Mo Si Mo Mo Mo Si Mo Mo Mo Si Mo Mo Mo Si Mo Mo Mo Si Mo Mo Mo Si Mo Mo Mo Si Mo Mo Mo Si Mo Mo Mo Si Mo Mo Mo", "substrate_atoms": 95, "positions_from_the_learned_potential_A": [[4.71, -15.42, 7.06], [3.14, -14.51, 9.67], [4.71, -15.42, 12.27], [3.08, -14.52, 14.96], [4.15, -15.83, 18.23], [3.14, -12.7, 7.06], [1.57, -11.79, 9.67], [3.14, -12.7, 12.27], [1.6, -11.74, 14.96], [3.16, -12.73, 17.57], [1.57, -9.98, 7.06], [0.0, -9.07, 9.67], [1.57, -9.98, 12.27], [-0.13, -8.98, 14.78], [1.39, -9.52, 17.19], [9.43, -18.14, 7.06], [7.86, -17.23, 9.67], [9.43, -18.14, 12.27], [7.8, -17.2, 14.82], [9.04, -18.02, 17.57], [7.85, -15.42, 7.06], [6.28, -14.51, 9.67], [7.85, -15.42, 12.27], [6.21, -14.55, 14.84], [7.05, -15.76, 17.72], [6.28, -12.7, 7.06], [4.71, -11.79, 9.67], [6.28, -12.7, 12.27], [4.74, -11.84, 14.96], [6.76, -12.8, 17.2], [4.71, -9.98, 7.06], [3.14, -9.07, 9.67], [4.71, -9.98, 12.27], [3.21, -9.11, 14.84], [5.32, -10.2, 18.29], [3.14, -7.26, 7.06], [1.57, -6.35, 9.67], [3.14, -7.26, 12.27], [1.55, -6.49, 15.16], [3.79, -7.78, 17.71], [1.57, -4.53, 7.06], [0.0, -3.63, 9.67], [1.57, -4.53, 12.27], [0.14, -3.56, 15.25], [1.77, -5.12, 17.92], [0.0, -7.26, 7.06], [9.43, -14.51, 9.67], [-0.0, -7.26, 12.27], [9.31, -14.43, 15.2], [-0.55, -7.21, 17.92], [9.43, -12.7, 7.06], [7.86, -11.79, 9.67], [9.43, -12.7, 12.27], [8.0, -11.74, 14.79], [9.76, -12.34, 17.93], [7.85, -9.98, 7.06], [6.28, -9.07, 9.67], [7.85, -9.98, 12.27], [6.3, -9.23, 14.81], [8.17, -9.79, 17.56], [6.28, -7.26, 7.06], [4.71, -6.35, 9.67], [6.28, -7.26, 12.27], [4.73, -6.41, 14.85], [6.59, -7.45, 16.98], [4.71, -4.53, 7.06], [3.14, -3.63, 9.67], [4.71, -4.53, 12.27], [3.12, -3.8, 14.77], [4.81, -4.97, 17.63], [1.57, -15.42, 7.06], [0.0, -14.51, 9.67], [1.57, -15.42, 12.27], [-0.0, -14.42, 14.86], [2.79, -2.26, 17.19], [0.0, -12.7, 7.06], [9.43, -19.95, 9.67], [-0.0, -12.7, 12.27], [9.55, -19.86, 14.81], [-0.04, -12.09, 18.2], [0.0, -1.81, 7.06], [9.43, -9.07, 9.67], [-0.0, -1.81, 12.27], [9.47, -9.04, 14.83], [0.1, -1.02, 17.75], [9.43, -7.26, 7.06], [7.86, -6.35, 9.67], [9.43, -7.26, 12.27], [7.86, -6.36, 14.56], [7.87, -20.55, 16.99], [6.28, -18.14, 7.06], [4.71, -17.23, 9.67], [6.28, -18.14, 12.27], [4.56, -17.16, 14.81], [6.0, -18.31, 16.94], [4.69, -16.39, 31.34], [-0.95, -9.6, 30.71], [7.09, -17.63, 30.71], [8.7, -15.15, 30.71], [7.83, -6.42, 30.04], [8.84, -19.39, 29.42], [6.3, -15.77, 29.42], [5.99, -4.5, 29.42], [8.61, -16.84, 28.65], [9.21, -7.42, 27.97], [6.27, -7.1, 27.97], [6.45, -18.32, 27.97], [4.69, -16.39, 27.28], [7.24, -15.82, 26.57], [-0.8, -8.0, 26.57], [8.42, -18.55, 26.57], [7.83, -6.42, 25.86], [6.07, -17.41, 25.15], [9.4, -14.35, 25.15], [5.67, -7.89, 25.15], [8.61, -16.85, 24.45], [6.45, -5.39, 23.7], [7.84, -19.34, 23.7], [7.64, -8.12, 23.7], [4.7, -16.41, 23.0], [-1.04, -9.7, 22.32], [7.04, -17.5, 22.29], [8.82, -15.15, 22.33], [7.83, -6.41, 21.66], [8.8, -19.49, 20.82], [6.2, -15.64, 20.84], [4.53, -18.09, 20.82], [8.61, -16.76, 20.2], [9.0, -7.59, 19.6], [6.21, -6.89, 19.6], [6.67, -18.42, 19.58], [5.48, -9.59, 31.34], [-0.16, -2.8, 30.71], [7.88, -10.83, 30.71], [9.48, -8.34, 30.71], [7.05, -13.22, 30.04], [9.63, -12.58, 29.42], [7.09, -8.97, 29.42], [5.21, -11.3, 29.42], [9.4, -10.04, 28.65], [8.42, -14.23, 27.97], [5.48, -13.9, 27.97], [7.23, -11.52, 27.97], [5.47, -9.59, 27.28], [8.02, -9.01, 26.57], [-0.01, -1.2, 26.57], [9.2, -11.75, 26.57], [7.05, -13.22, 25.86], [6.85, -10.61, 25.15], [8.62, -21.15, 25.15], [4.89, -14.69, 25.15], [9.41, -10.03, 24.45], [5.67, -12.18, 23.74], [8.63, -12.53, 23.74], [6.84, -14.93, 23.72], [5.49, -9.57, 23.0], [-0.22, -2.9, 22.34], [7.86, -10.69, 22.33], [9.62, -8.35, 22.29], [7.04, -13.22, 21.71], [9.61, -12.71, 20.94], [7.03, -8.88, 20.84], [5.36, -11.3, 20.96], [9.49, -10.08, 20.21], [8.24, -14.21, 19.61], [5.43, -13.62, 19.59], [7.47, -11.61, 19.66], [-0.02, -5.51, 31.34], [5.34, -6.88, 30.71], [2.38, -6.75, 30.71], [3.99, -4.26, 30.71], [1.55, -9.14, 30.04], [4.13, -8.5, 29.42], [1.59, -4.89, 29.42], [-0.29, -7.22, 29.42], [3.9, -5.96, 28.65], [2.92, -10.15, 27.97], [-0.02, -9.82, 27.97], [1.73, -7.44, 27.97], [-0.02, -5.51, 27.28], [2.52, -4.93, 26.57], [5.48, -5.28, 26.57], [3.7, -7.67, 26.57], [1.55, -9.14, 25.86], [1.35, -6.53, 25.15], [3.12, -17.07, 25.15], [-0.61, -10.61, 25.15], [3.91, -5.97, 24.45], [0.16, -8.11, 23.73], [3.14, -8.46, 23.72], [1.34, -10.85, 23.74], [-0.02, -5.51, 23.06], [5.26, -7.0, 22.29], [2.34, -6.64, 22.34], [4.12, -4.29, 22.32], [1.56, -9.15, 21.71], [4.07, -8.66, 20.84], [1.5, -4.8, 20.94], [-0.17, -7.18, 20.94], [3.84, -6.0, 20.2], [2.71, -10.36, 19.58], [-0.04, -9.57, 19.65], [1.82, -7.61, 19.61], [-0.81, -12.31, 31.34], [4.55, -13.68, 30.71], [1.59, -13.55, 30.71], [3.2, -11.06, 30.71], [2.33, -2.33, 30.04], [3.34, -15.3, 29.42], [0.8, -11.69, 29.42], [0.49, -0.41, 29.42], [3.12, -12.76, 28.65], [3.71, -3.34, 27.97], [0.77, -3.02, 27.97], [0.95, -14.24, 27.97], [-0.81, -12.31, 27.28], [1.74, -11.73, 26.57], [4.7, -12.09, 26.57], [2.92, -14.47, 26.57], [2.33, -2.33, 25.86], [0.57, -13.33, 25.15], [3.9, -10.27, 25.15], [0.18, -3.8, 25.15], [3.12, -12.76, 24.47], [0.95, -1.29, 23.72], [2.35, -15.26, 23.74], [2.14, -4.05, 23.73], [-0.83, -12.3, 23.0], [4.49, -13.81, 22.36], [1.54, -13.42, 22.36], [3.34, -11.06, 22.36], [2.34, -2.31, 21.71], [3.28, -15.42, 20.96], [0.74, -11.57, 20.96], [-0.9, -13.98, 20.84], [3.13, -12.76, 20.38], [3.51, -3.48, 19.66], [0.89, -2.87, 19.6], [1.24, -14.3, 19.59]], "relaxed_positions_A": [[4.71, -15.42, 7.06], [3.14, -14.51, 9.67], [4.71, -15.42, 12.27], [3.1, -14.52, 14.94], [4.2, -15.86, 18.28], [3.14, -12.7, 7.06], [1.57, -11.79, 9.67], [3.14, -12.7, 12.27], [1.59, -11.76, 14.94], [3.14, -12.72, 17.59], [1.57, -9.98, 7.06], [0.0, -9.07, 9.67], [1.57, -9.98, 12.27], [-0.12, -8.99, 14.78], [1.37, -9.53, 17.24], [9.43, -18.14, 7.06], [7.86, -17.23, 9.67], [9.43, -18.14, 12.27], [7.81, -17.21, 14.83], [9.04, -18.03, 17.6], [7.85, -15.42, 7.06], [6.28, -14.51, 9.67], [7.85, -15.42, 12.27], [6.22, -14.54, 14.84], [7.08, -15.77, 17.74], [6.28, -12.7, 7.06], [4.71, -11.79, 9.67], [6.28, -12.7, 12.27], [4.73, -11.82, 14.94], [6.77, -12.79, 17.24], [4.71, -9.98, 7.06], [3.14, -9.07, 9.67], [4.71, -9.98, 12.27], [3.2, -9.11, 14.84], [5.31, -10.19, 18.32], [3.14, -7.26, 7.06], [1.57, -6.35, 9.67], [3.14, -7.26, 12.27], [1.55, -6.48, 15.18], [3.79, -7.76, 17.74], [1.57, -4.53, 7.06], [0.0, -3.63, 9.67], [1.57, -4.53, 12.27], [0.12, -3.58, 15.22], [1.75, -5.12, 17.98], [0.0, -7.26, 7.06], [9.43, -14.51, 9.67], [0.0, -7.26, 12.27], [9.32, -14.43, 15.22], [-0.55, -7.18, 17.98], [9.43, -12.7, 7.06], [7.86, -11.79, 9.67], [9.43, -12.7, 12.27], [7.98, -11.74, 14.79], [9.78, -12.33, 17.98], [7.85, -9.98, 7.06], [6.28, -9.07, 9.67], [7.85, -9.98, 12.27], [6.29, -9.21, 14.81], [8.14, -9.77, 17.59], [6.28, -7.26, 7.06], [4.71, -6.35, 9.67], [6.28, -7.26, 12.27], [4.72, -6.39, 14.84], [6.56, -7.42, 17.0], [4.71, -4.53, 7.06], [3.14, -3.63, 9.67], [4.71, -4.53, 12.27], [3.13, -3.77, 14.77], [4.81, -4.96, 17.65], [1.57, -15.42, 7.06], [0.0, -14.51, 9.67], [1.57, -15.42, 12.27], [0.0, -14.45, 14.86], [2.8, -2.26, 17.24], [0.0, -12.7, 7.06], [9.43, -19.95, 9.67], [0.0, -12.7, 12.27], [9.53, -19.88, 14.81], [-0.12, -12.11, 18.27], [0.0, -1.81, 7.06], [9.43, -9.07, 9.67], [0.0, -1.81, 12.27], [9.46, -9.06, 14.83], [0.08, -1.05, 17.76], [9.43, -7.26, 7.06], [7.86, -6.35, 9.67], [9.43, -7.26, 12.27], [7.86, -6.36, 14.58], [7.86, -20.58, 17.0], [6.28, -18.14, 7.06], [4.71, -17.23, 9.67], [6.28, -18.14, 12.27], [4.59, -17.17, 14.81], [6.02, -18.31, 16.97], [4.7, -16.38, 31.41], [-0.94, -9.59, 30.78], [7.09, -17.62, 30.78], [8.7, -15.13, 30.78], [7.84, -6.4, 30.11], [8.85, -19.37, 29.49], [6.31, -15.76, 29.49], [5.99, -4.48, 29.48], [8.62, -16.83, 28.72], [9.21, -7.41, 28.04], [6.27, -7.09, 28.04], [6.45, -18.31, 28.04], [4.69, -16.37, 27.35], [7.24, -15.8, 26.63], [-0.8, -7.99, 26.63], [8.42, -18.54, 26.63], [7.84, -6.4, 25.92], [6.07, -17.4, 25.21], [9.4, -14.34, 25.22], [5.68, -7.87, 25.21], [8.61, -16.84, 24.52], [6.45, -5.38, 23.78], [7.83, -19.31, 23.78], [7.65, -8.11, 23.78], [4.7, -16.41, 23.05], [-1.06, -9.69, 22.39], [7.05, -17.47, 22.35], [8.83, -15.15, 22.4], [7.83, -6.4, 21.74], [8.81, -19.49, 20.85], [6.18, -15.61, 20.86], [4.54, -18.06, 20.84], [8.6, -16.75, 20.27], [9.02, -7.57, 19.63], [6.21, -6.88, 19.64], [6.67, -18.4, 19.62], [5.48, -9.58, 31.41], [-0.16, -2.79, 30.78], [7.88, -10.81, 30.78], [9.49, -8.33, 30.78], [7.05, -13.2, 30.11], [9.63, -12.57, 29.49], [7.09, -8.95, 29.49], [5.21, -11.28, 29.48], [9.4, -10.03, 28.72], [8.42, -14.21, 28.04], [5.49, -13.89, 28.04], [7.24, -11.51, 28.04], [5.48, -9.57, 27.35], [8.03, -9.0, 26.63], [-0.01, -1.19, 26.63], [9.21, -11.74, 26.63], [7.05, -13.2, 25.92], [6.85, -10.6, 25.21], [8.62, -21.14, 25.22], [4.89, -14.67, 25.21], [9.41, -10.02, 24.53], [5.67, -12.17, 23.81], [8.62, -12.51, 23.8], [6.85, -14.92, 23.8], [5.5, -9.55, 23.05], [-0.23, -2.89, 22.4], [7.87, -10.66, 22.39], [9.64, -8.35, 22.35], [7.04, -13.22, 21.78], [9.62, -12.7, 20.97], [7.01, -8.86, 20.86], [5.37, -11.28, 21.0], [9.49, -10.06, 20.28], [8.24, -14.2, 19.66], [5.38, -13.56, 19.62], [7.47, -11.59, 19.7], [-0.02, -5.49, 31.41], [5.34, -6.87, 30.78], [2.38, -6.73, 30.78], [3.99, -4.25, 30.78], [1.55, -9.12, 30.11], [4.13, -8.49, 29.49], [1.59, -4.87, 29.49], [-0.29, -7.2, 29.48], [3.91, -5.95, 28.72], [2.93, -10.13, 28.04], [-0.01, -9.81, 28.04], [1.74, -7.42, 28.04], [-0.02, -5.49, 27.35], [2.53, -4.92, 26.63], [5.49, -5.27, 26.63], [3.71, -7.66, 26.63], [1.55, -9.12, 25.92], [1.36, -6.51, 25.21], [3.12, -17.06, 25.22], [-0.61, -10.59, 25.21], [3.92, -5.95, 24.53], [0.16, -8.1, 23.8], [3.13, -8.44, 23.8], [1.35, -10.83, 23.81], [-0.02, -5.5, 23.1], [5.24, -6.99, 22.35], [2.34, -6.61, 22.4], [4.13, -4.29, 22.39], [1.57, -9.13, 21.78], [4.07, -8.68, 20.87], [1.49, -4.79, 20.97], [-0.16, -7.15, 20.97], [3.83, -5.99, 20.28], [2.69, -10.4, 19.62], [-0.06, -9.57, 19.7], [1.84, -7.61, 19.67], [-0.8, -12.3, 31.41], [4.55, -13.67, 30.78], [1.6, -13.53, 30.78], [3.21, -11.05, 30.78], [2.34, -2.32, 30.11], [3.35, -15.29, 29.49], [0.81, -11.67, 29.49], [0.5, -0.4, 29.48], [3.12, -12.75, 28.72], [3.71, -3.33, 28.04], [0.77, -3.01, 28.04], [0.95, -14.23, 28.04], [-0.81, -12.29, 27.35], [1.74, -11.72, 26.63], [4.7, -12.07, 26.63], [2.92, -14.46, 26.63], [2.34, -2.32, 25.92], [0.57, -13.32, 25.21], [3.91, -10.26, 25.22], [0.18, -3.79, 25.21], [3.12, -12.75, 24.54], [0.96, -1.29, 23.8], [2.35, -15.24, 23.81], [2.15, -4.03, 23.8], [-0.84, -12.29, 23.05], [4.48, -13.8, 22.44], [1.54, -13.39, 22.44], [3.36, -11.05, 22.43], [2.34, -2.3, 21.78], [3.28, -15.43, 21.0], [0.72, -11.54, 21.0], [-0.87, -13.97, 20.87], [3.12, -12.75, 20.46], [3.53, -3.47, 19.7], [0.88, -2.84, 19.67], [1.3, -14.28, 19.62]], "largest_force_eV_per_A": 0.029}, "run_times": ["structure search with the learned potential PET-MAD and D3 (239 atoms): 363 s on 16 vCPUs (Intel Xeon).", "r²SCAN+rVV10 relaxation of a slab in our DFT code, 5 runs (95 to 239 atoms): 67 to 1,261 s each on 16 vCPUs (AMD EPYC, Intel Xeon).", "r²SCAN+rVV10 single point of a slab in our DFT code, 4 runs (144 to 239 atoms): 202 to 1,103 s each on 60 vCPUs (AMD EPYC, Intel Xeon).", "r²SCAN+rVV10 single point of a slab in our DFT code (95 atoms): 118 s on 16 vCPUs (AMD EPYC)."]}